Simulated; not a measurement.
{"film": "amorphous In–Zn oxide (In:Zn = 1:5)", "defect": "one F in place of an O", "series": "F atoms in place of O in amorphous In–Zn oxide (In:Zn = 1:5), from site to site", "method": "Plane-wave PAW DFT in our DFT code, at the one k-point (¼, ¼, ¼) and at the film's own fixed lattice. r²SCAN found the structures, with the middle of a smooth cutoff at 330 eV in the searches and then at 540 eV. HSE06, DD-PBE0 and HISS are single points at those structures, at 510 eV. DD-PBE0 has 1/ε∞ = 0.253 of exact exchange, by the film's calculated ε∞, and HISS is a double range-separated hybrid. An even number of electrons was relaxed without spin, and then tested for a lower magnetic state in r²SCAN, but not in the hybrids. \"HSE06, relaxed\" is no single point, but has each structure converged again in HSE06. At each charge DFT relaxed starting structures about the site. Where a first round of those gave a form of the wanted sort, with an even number of electrons, a learned potential proposed more. The lowest form of that sort was taken, which needn't be the lowest in the cell. Where hops were searched, it then settled, step by step, into any lower minimum that it reaches with its charge kept, either over less than 0.2 eV or, if that minimum is no hop away, by a way no higher than its lowest hop. The film wasn't annealed about it. At +1 it's the ion F⁻ at the chosen O's site, or within 2.5 Å of it. At −1, r²SCAN searched for a form that traps two further electrons on metals, of which one lies within 4.2 Å of that site or of the ion. Where there is none, or the level (+1/−1) lies over the conduction edge, it's a shallow donor as far as this search shows, and any such trap is at most metastable. Its starts had the ion at or beside its site, so that form and level are for an ion that has had no time to diffuse away. Parting into a neutral vacancy and a distant ion is often lower, and is estimated apart, where both were calculated. That adds the vacancy's formation energy to that of the added ion that is its cell's lowest in r²SCAN, with no interaction or barrier. Charge 0 wasn't searched, since all three traps of one electron that we tested gave it to the band in a larger cell. A formation energy has the Fermi level at the same method's conduction edge, counts F from ½F₂ and O from ½O₂ at rest, and has Kumagai and Oba's correction for a charge's images. A level (q/q′) is the Fermi level at which those charges' lowest forms tie. Unless they say otherwise, levels are counted from the same method's conduction edge in the perfect cell, with its atoms at rest, so a positive one is in the band. The valence edge is that cell's highest filled level, and a level under it means that the holes would rather be in the band. Two charges' forms may lie at different places, and what is calculated from both then includes the energy of that move. The edges are from a 2×2×2 mesh through Γ. Electrons that spread over more than a quarter of the atoms are the band's, and give no value. Atoms' charges and spins, lengths and harmonic wavenumbers are r²SCAN's, the last with all but the defect's own atoms held. A free energy adds the ideal gases, those atoms' modes and an O₂'s spin states, less the chosen O's three modes for each O of the film that those atoms include or replace, and no other change in the film's vibrations or edges. To see whether the glass itself had relaxed, each of r²SCAN's forms was undone and relaxed, which can miss a gain. A form one hop away wasn't, and may include one. It's the end of a hop that was recorded, and others may end lower. In, Ga and Zn count as bonded to O, F or N within 2.65, 2.35 and 2.5 Å, and to Cl within 0.35 more. Two anions are bonded within 2.1 Å, or 2.3 with Cl. A metal's count of O leaves out an added O₂. Its bond to O is broken or made if it passes that length by 0.15 Å on both sides. Coordinates are in Å from the middle of the defect's anions, or from the O that has most of a lone hole, as are a form's distances to the chosen site and to other forms. The film's change leaves out any atom that is added or taken out, with its bonds.", "film's_making": "The film is modelled by 6 cubic, periodic and stoichiometric cells of 150 atoms, with no surface and no hydrogen of their own. A learned potential cooled each from a melt, at 30 K/ps from 1,900 to 700 K, at no pressure. Most compositions were cooled more slowly, but those like this one then tend to crystallise. 2 more of this film's cells were dropped for beginning to crystallise. r²SCAN relaxed the cells to zero pressure, though a cube keeps a shear stress of about 1 GPa, and aged them: it put a vacancy (neutral, and +2) or a proton at each O, or a hydride beside each metal atom, relaxed, undid that and relaxed again, and kept any form that was over 0.04 eV lower with no O–O or metal–metal bond. A wider search can still find lower ones. A sputtered or ALD film isn't made so, and its structure may differ.", "known_errors": "At 30 sites of ten such defects in three compositions, r²SCAN's search was repeated with up to twice the starts and other random shakes. Of their 55 forms, 51 kept their energy within 0.05 eV. The other four differed by 0.3 to 0.5 eV (20 to 35% of r²SCAN's mean gap), two each way, so a search can miss a lower form. The two that fell were among the five traps beside F or Cl, so the level (+1/−1) may well be too high, there by 0.15 eV. In cells four times as large, relaxed again in r²SCAN at the lower cutoff and with no new search, 55 formation energies moved by 0.13 eV, and 39 levels by 0.12 (root mean squares; both about 9% of that gap). Those of charged added O, of two holes and of two trapped electrons moved by up to 0.5. At the same structures, 16 r²SCAN levels differed in VASP by 0.04 eV, and 47 formation energies by 0.08 (root mean squares; 3 and 6% of that gap). From each method's conduction edge, 27 two-electron levels of added O, and of N, F or Cl in an O's place, lay on average 0.60 eV higher in r²SCAN than in the RPA with G₀W₀'s edge, and 0.42 higher in HSE06 (20 and 14% of G₀W₀'s gap). DD-PBE0's and HISS's differed from the RPA's by 2 and 4% of it (root mean squares).", "lab_check": "No energy or level of this defect in an amorphous film was compared with a measurement, so those and their trends with composition are unchecked. In crystals, the enthalpies of making ZnF₂ and GaF₃ from their metals' oxides and F₂, with O₂ given off, were compared with measured ones, at 298 K and with r²SCAN's harmonic modes. HSE06's were 2.5% off (0.05 eV for each F; a root mean square), within our bar of 0.2 eV, r²SCAN's and DD-PBE0's 3%, and HISS's 6%. In crystalline In₂O₃ and ZnO, r²SCAN's search found no form that traps further electrons. That agrees with measured films of In₂O₃ and (Mg,Zn)O, in which F is a shallow donor, though most of their F gives no carrier. HSE06's gap of amorphous InGaZnO₄ is 21% under measured ones, and DD-PBE0's and HISS's are 8 to 9% over.", "cell": {"atoms": "In12 Zn60 O78", "side_Å": 12.31, "film's_density_g/cm³": 5.92}, "site": "cell 1, site 131 (InZn3), an O that was chosen at random, apart from its cell's others", "that_O_in_the_perfect_film": {"its_metals_(and_how_many_O_each_has)": "Zn at 1.90 Å (4 O), Zn at 1.91 Å (4 O), Zn at 1.92 Å (4 O), In at 2.30 Å (5 O)", "Bader_charge_e": -1.28, "electron's_potential_energy_over_the_mean_at_O_eV": -0.38, "atoms_within_3.5_Å_of_it_xyz": "O 0.00 0.00 0.00; Zn 1.21 1.25 -0.76; Zn -1.34 1.00 0.92; Zn -0.82 -1.58 -0.73; In 1.77 -1.17 0.89; O 0.82 -2.57 -0.27; O 2.79 -0.06 -0.59; O -1.36 2.65 -0.07; O -0.82 0.87 2.80; O 2.09 2.21 0.86; O -2.67 -1.93 0.11; O 1.82 -0.37 2.83; Zn -0.16 -0.92 3.27; O -0.57 -2.55 2.26"}, "cell's_gap_eV": {"r²SCAN": 0.92, "HSE06": 2.04, "DD-PBE0": 2.76, "HISS": 2.92, "HSE06, relaxed": 2.07}, "calculated_static_permittivity_in_the_correction": 12.1, "charges": [{"charge": "+1", "starting_structures": "26", "it_is": "a fluoride ion", "its_anions": [{"atom": "F", "its_metals_(and_how_many_O_each_has)": "Zn at 1.98 Å (3 O), Zn at 2.05 Å (3 O), Zn at 2.13 Å (4 O), In at 2.46 Å (4 O)", "Bader_charge_e": -0.8}], "from_the_chosen_site_Å": 0.18, "film's_change": {"furthest_move": "O by 0.73 Å", "move_over_0.5_Å": "1 O and 2 Zn", "bonds_broken": "3 Zn–O", "bonds_made": "2 Zn–O"}, "atoms_within_3.5_Å_xyz": "F 0.00 0.00 0.00; Zn -0.74 -1.70 -0.71; Zn -1.29 1.32 0.89; Zn 1.24 1.58 -0.73; In 2.00 -1.14 0.87; O -0.55 2.53 -0.40; O 0.98 -2.44 -0.32; O 2.74 0.09 -0.65; O -0.70 0.96 2.68; O -2.57 -1.97 0.03; Zn -0.06 -0.83 3.16; O -0.45 -2.47 2.15; O 2.27 2.35 0.83; O 1.94 -0.27 2.75", "its_own_atoms'_wavenumbers_cm⁻¹": [426, 275, 162], "of_which_the_images'_correction_in_r²SCAN_eV": 0.11, "to_add_for_a_free_energy_eV": {"against": "1 bar of F₂ and 0.2 bar of O₂", "100 °C": -0.07}}, {"charge": "−1", "starting_structures": "41, of which 27 shared their charge with a band, or had no bond to hold it", "it_is": "a fluoride ion, with two electrons trapped near it", "its_anions": [{"atom": "F", "its_metals_(and_how_many_O_each_has)": "Zn at 2.03 Å (3 O), Zn at 2.13 Å (3 O), Zn at 2.29 Å (2 O)", "Bader_charge_e": -0.81}], "trapped_electrons": {"of_the_highest_filled_level": "Zn with 3 O has 15% (and gains 0.47 e), Zn with 2 O has 15% (and gains 0.49 e)", "closest_of_those_metals": "Zn–Zn at 2.39 Å, against 3.08 in the perfect film"}, "from_the_chosen_site_Å": 2.25, "film's_change": {"furthest_move": "Zn by 0.74 Å", "move_over_0.5_Å": "1 Zn", "bonds_broken": "2 Zn–O"}, "atoms_within_3.5_Å_xyz": "F 0.00 0.00 0.00; Zn 0.93 -1.72 0.54; Zn -1.83 0.78 -0.77; Zn 1.19 0.65 1.84; O -1.24 0.04 -2.44; Zn 0.21 -1.29 -2.41; O 0.48 2.37 1.33; O -0.82 -2.28 1.45; Zn 0.36 2.81 -0.56; O 0.48 -2.76 -1.10; Zn -2.43 -1.08 1.60; O -1.86 0.68 2.42; O -1.64 2.68 -0.36; O -3.29 -0.15 0.08; Zn -1.53 2.47 1.59; Zn 3.18 0.86 0.55; O 0.94 2.34 -2.35", "its_own_atoms'_wavenumbers_cm⁻¹": [314, 227, 140], "trapped_electrons'_Kohn–Sham_level_from_the_conduction_edge_eV": {"r²SCAN": -0.11, "HSE06": -0.72, "DD-PBE0": -1.39, "HISS": -1.2, "HSE06, relaxed": -0.75}, "of_which_the_images'_correction_in_r²SCAN_eV": 0.11, "to_add_for_a_free_energy_eV": {"against": "1 bar of F₂ and 0.2 bar of O₂"}}], "between_the_charges'_forms_in_r²SCAN_Å": {"+1 and −1": 2.2}, "stablest_of_these_charges_at_the_conduction_edge,_before_any_hop": {"r²SCAN": "+1", "HSE06": "+1", "DD-PBE0": "+1", "HISS": "+1", "HSE06, relaxed": "+1"}, "those_methods_agree_on_it": true, "notes": ["At charge −1 the ion lies 2.2 Å from its site, so that form may be better seen as an added ion near a neutral vacancy.", "At charge −1, in r²SCAN, the highest filled level lies over the conduction edge or within 0.3 eV of it, so in a larger cell the band may take its electrons.", "In r²SCAN, HSE06, DD-PBE0, HISS and relaxed HSE06 it's a shallow donor here, unless the ion can leave its site behind, and this form at −1 is at most metastable."], "note_on_the_runs": "A run of rough relaxations has up to four, with the time of all and the steps of the longest.", "run_times": ["rough r²SCAN relaxations of a search, in our DFT code, 22 runs (150 atoms): 130 to 789 s each on 4 vCPUs (AMD EPYC, Intel Xeon).", "relaxations with a learned potential, and not DFT (150 atoms): 5 s on one shared H100.", "r²SCAN relaxation and single point, in our DFT code, 2 runs (150 atoms): 191 to 203 s each on 8 vCPUs (AMD EPYC).", "single points in HSE06, DD-PBE0, HISS, with the search for lower states, in our DFT code, 2 runs (150 atoms): 51 to 73 s each on one H100.", "HSE06 relaxation and single point, in our DFT code, 2 runs (150 atoms): 21 to 33 s each on one H100.", "r²SCAN force constants by finite differences, in our DFT code, 3 runs (150 atoms): 160 to 332 s each on 8 vCPUs (AMD EPYC, Intel Xeon).", "the molecule F₂ in each method, with its modes, in our DFT code (2 atoms): 143 s on 8 vCPUs (AMD EPYC).", "the molecule O₂ in each method, in our DFT code (2 atoms): 44 s on one H200.", "rough r²SCAN relaxations of a search, in our DFT code (150 atoms): 7 s on one H200.", "r²SCAN relaxation and single point, in our DFT code (150 atoms): 10 s on one H200.", "single points in HSE06, DD-PBE0, HISS, with the search for lower states, in our DFT code (150 atoms): 33 s on one H200.", "HSE06 relaxation and single point, in our DFT code (150 atoms): 16 s on one H200.", "single points in r²SCAN, HSE06, DD-PBE0, HISS, with the search for lower states, in our DFT code (150 atoms): 91 s on one H200.", "single points in HSE06, with the search for lower states, in our DFT code (150 atoms): 30 s on one H200."]}